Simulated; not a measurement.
{"material": "A free film of polar orthorhombic (Pca2₁) HfO2 with (111) faces, 5 layers of cations thick, at its crystal's own lattice, with 4 × (H2O taken up) on each face of the cell, with 1 × (H⁺ taken off on the polarisation's positive face and H⁺ added on its negative one) in the cell", "series": ["A free film of a compound in the phase polar orthorhombic (Pca2₁) with (111) faces, 5 layers of cations thick, at its crystal's own lattice, with 4 × (H2O taken up) on each face of the cell, with 1 × (H⁺ taken off on the polarisation's positive face and H⁺ added on its negative one) in the cell. What changes is the compound.", "A free film of polar orthorhombic (Pca2₁) HfO2 with (111) faces, at its crystal's own lattice, with 4 × (H2O taken up) on each face of the cell, with 1 × (H⁺ taken off on the polarisation's positive face and H⁺ added on its negative one) in the cell. What changes is the thickness.", "A free film of polar orthorhombic (Pca2₁) HfO2 with (111) faces, 5 layers of cations thick, at its crystal's own lattice, with n × (H2O taken up) on each face of the cell, with 1 × (H⁺ taken off on the polarisation's positive face and H⁺ added on its negative one) in the cell. What changes is the number n.", "A free film of polar orthorhombic (Pca2₁) HfO2 with (111) faces, 5 layers of cations thick, at its crystal's own lattice, with 4 × (H2O taken up) on each face of the cell. What changes is what cancels the polarisation's bound charge."], "method": "Plane-wave PAW DFT in VASP 6.6.1, with static nuclei and a 600 eV cutoff, on a neutral periodic film of Hf20O48H16 with 14 Å of vacuum and a dipole correction. It was cut from the crystal's r²SCAN+rVV10 structure (indexed on a cell of 5.225, 5.015 and 5.038 Å at 90.0°, 90.0° and 90.0°), with a face of 7.108 × 7.242 Å at 60.8°. Energies are on a 1×2 k-mesh that is shifted off Γ. Levels are on a 2×2 one with Γ, which can miss a band's edge, and so are HSE06's energies, as differences from r²SCAN+rVV10's. One-shot HSE06 is HSE06's energy and levels on r²SCAN+rVV10's orbitals, without self-consistency. There is no vibrational energy, substrate or electrode. The learned potential PET-MAD, with an electrostatic term of ours, relaxed 1602 arrangements of a face on 1 cut of the crystal, with the inside held, and then 48 whole films. It also relaxed 6 starts made from the forms that like films take at another thickness or strain, in a smaller cell or in a like compound. With steps from PET-MAD, r²SCAN+rVV10 relaxed 4 structures, and this is the lowest that keeps the phase. The others ended +0.03, +0.06 and +0.11 eV from it. No larger cell was searched, and no other phase unless this film or a like one fell into it. Every atom was free, with no symmetry. The other functionals' values are single points on that structure and on its crystal's. By our own marks, a film keeps its phase if at most a twentieth of its middle layers' bonds break, as few are new, and as vectors they lie within 0.35 Å of the crystal's on average. A bond that moves by over 1.2 Å counts as broken.", "known_errors": ["We have no measured energy for this sort of ending.", "The crystals' ionisation energies in HSE06, one-shot or self-consistent, against 9 from photoemission on oxides and GaN: 7% off on average (our mark is 10%), and 3 are too large in size; the changes between them are 71% off (mark 50%), and 24 of 27 go the right way. This missed our marks.", "A search with twice the effort, from another seed, found a lower form, by over 0.02 J/m², in 3 of 34 films with an ending or moved ions that keep their phase. The largest gain was 0.09 J/m², or 8% of their mean surface energy.", "The records give the forms so found, but a film with no such start may have missed as much.", "With hydrogen on the faces, the levels depend on which of several nearly tied arrangements is lowest. In 33 of our first 94 watered films with several forms, those within 0.1 eV of each other differed by over 0.5 eV in the vacuum's step, and by up to 1.9 eV, or 30% of an ionisation energy.", "In PBEsol, Quantum ESPRESSO's energies for each area differ from VASP's by 1.1% on average, in 82 of our bare films.", "On average over the 348 of our bare HfO2 films that had both, one-shot HSE06 differs from self-consistent HSE06 by 0.3% in the energy for each area, +0.05 eV (+0.6%) in the ionisation energy and +0.13 eV (+2.5%) in the gap.", "Another code, our DFT code, with its own PAW files, puts the polar, antipolar and tetragonal crystals' r²SCAN+rVV10 energies over the monoclinic's within 2.1 meV per cation of VASP's, and within 3.5%."], "doubts": ["Some of these results are doubtful; see the notes after them."], "thickness_at_the_crystal's_density_nm": 1.47, "r²SCAN+rVV10_phase": "Of the 53 bonds that its middle has as cut, it has broken 0, and it has made 0 new. As vectors they lie 0.02 Å from the crystal's. The coordination there is 6.8. So it keeps its phase.", "energies": {"about": "The film's energy over that of its crystal and the gases, for the area of its two faces, so it's their mean. The cell takes up 8 H2O, as free molecules at 0 K.", "surface_energy_J_per_m2": {"r²SCAN+rVV10": -0.294, "r²SCAN": -0.331, "PBEsol": -0.414, "LDA": -0.746, "one-shot HSE06": -0.199}, "the_compound's_usual_phase": "monoclinic (P2₁/c)", "the_film's_energy_over_that_phase's_crystal_and_the_gases_meV_per_cation": {"r²SCAN+rVV10": -37.7, "r²SCAN": -31.2, "PBEsol": -56.0, "LDA": -160.4, "one-shot HSE06": 16.0}, "its_own_crystal's_part_of_that_meV_per_cation": {"r²SCAN+rVV10": 44.8, "r²SCAN": 61.7, "PBEsol": 60.0, "LDA": 48.6, "one-shot HSE06": 71.9}, "coverage": "8.91 × (H2O taken up) per nm²", "energy_of_the_change_from_the_bare_film_eV": {"for": "the whole cell", "r²SCAN+rVV10": -11.535, "r²SCAN": -10.278, "PBEsol": -10.294, "LDA": -13.537, "one-shot HSE06": -8.724, "methods_agree_on_the_sign": "yes"}}, "r²SCAN+rVV10_stress": {"about": "The film's stress beyond its crystal's, as the mean of its two faces. It's positive where a face would shrink, and x is along the cell's first axis.", "surface_stress_N_per_m": {"xx": 0.75, "yy": 0.78, "xy": 0.01}}, "r²SCAN+rVV10_polarisation": {"the_crystal's_bound_charge_by_formal_charges": "0.91 e on each face of the cell (33 μC/cm²), positive on the bottom", "opposite_charge_of_the_moved_ions_e": 1, "cations'_mean_shift_against_the_anions_along_x_y_and_the_normal_A": {"in_the_crystal": [0.204, -0.114, -0.168], "in_the_film's_middle": [0.202, -0.115, -0.178]}, "about_that_shift": "The film's is the crystal's, plus the mean change in each middle cation's offset from the centre of the 8 anions that are its nearest in the unstrained crystal. ", "that_shift_in_the_middle_along_the_crystal's_as_percent_of_it": 102}, "levels_eV": {"the_top's_vacuum_over_the_bottom's": {"r²SCAN+rVV10": -1.0, "r²SCAN": -1.0, "PBEsol": -0.94, "LDA": -0.93}, "about_the_edges": "Against the vacuum beside each face. The film's own edges are its last filled and first empty levels, wherever in the film they lie. The crystal's edges are those of the bulk, placed by the mean potential at the middle layers' cations, so they leave out surface states and confinement.", "the_film's_own_edges": {"r²SCAN+rVV10": {"top": {"ionisation_energy": 5.16, "electron_affinity": 0.49}, "bottom": {"ionisation_energy": 6.16, "electron_affinity": 1.49}, "gap": 4.67}, "one-shot HSE06": {"top": {"ionisation_energy": 5.94, "electron_affinity": 0.55}, "bottom": {"ionisation_energy": 6.94, "electron_affinity": 1.55}, "gap": 5.39}}, "the_crystal's_edges": {"r²SCAN+rVV10": {"top": {"ionisation_energy": 5.23, "electron_affinity": 0.25}, "bottom": {"ionisation_energy": 6.23, "electron_affinity": 1.25}, "gap": 4.98}, "one-shot HSE06": {"top": {"ionisation_energy": 5.98, "electron_affinity": -0.25}, "bottom": {"ionisation_energy": 6.98, "electron_affinity": 0.75}, "gap": 6.23}}, "change_in_the_crystal's_ionisation_energy_from_the_bare_film_as_the_faces'_mean": {"r²SCAN+rVV10": -1.67, "one-shot HSE06": -1.67, "methods_agree_on_the_sign": "yes"}}, "r²SCAN+rVV10_structure": {"about": "Coordinations are Hoppe's effective ones, with their weighted bond lengths. An anion's charge is Bader's, with its hydrogens'. A face's anions are those down to 1.2 Å under its outer layer of cations.", "space_group_within_0.05_A": "P1", "its_cut_leaves_two_like_faces": false, "the_crystal": {"coordination": 6.8, "bond_A": 2.131, "bader_charge_e": 2.67, "anions": ["4 O on 3 cations at 2.10 Å, -1.32 e", "4 O on 4 cations at 2.17 Å, -1.34 e"]}, "layers_of_cations_from_the_top": {"coordination": [6.7, 6.8, 6.8, 6.8, 6.8], "bond_A": [2.131, 2.13, 2.131, 2.13, 2.137], "bader_charge_e": [2.66, 2.66, 2.66, 2.66, 2.66]}, "spacings_between_them_A": [2.93, 2.938, 2.94, 2.943], "their_changes_from_the_crystal's_percent": [-0.3, 0.0, 0.0, 0.1], "each_face's_anions_and_any_foreign_ones_inside": {"top": ["4 O on 3 cations at 2.11 Å, -1.32 e", "2 O on 4 cations at 2.17 Å, -1.33 e", "1 OH on 1 cation at 2.16 Å, -0.68 e", "2 OH on 2 cations at 2.19 Å, -0.70 e", "1 OH2 on 0 cations, -0.02 e", "2 OH2 on 1 cation at 2.32 Å, +0.01 e"], "bottom": ["4 O on 3 cations at 2.12 Å, -1.31 e", "2 O on 4 cations at 2.16 Å, -1.33 e", "2 OH on 1 cation at 2.10 Å, -0.68 e", "1 OH on 2 cations at 2.17 Å, -0.69 e", "2 OH2 on 1 cation at 2.28 Å, -0.01 e"]}, "cell_A": [[7.108, 0.0, 0.0], [3.538, 6.319, 0.0], [0.0, 0.0, 33.0]], "fractional_positions": {"H": "0.7024 0.4122 0.7882; 0.6069 0.4297 0.7429; 0.9308 0.1470 0.7417; 0.8221 0.5446 0.7336; 0.1662 0.0319 0.7257; 0.2980 0.5885 0.7236; 0.8064 0.7572 0.7130; 0.3106 0.3237 0.7052; 0.6534 0.1163 0.7023; 0.0467 0.0755 0.2390; 0.6005 0.4458 0.2336; 0.8487 0.5018 0.2284; 0.4327 0.7701 0.2280; 0.0625 0.5257 0.2271; 0.5478 0.2728 0.2159; 0.0080 0.8059 0.2118", "O": "0.7447 0.3903 0.7603; 0.0394 0.0150 0.7286; 0.8894 0.6019 0.7151; 0.4354 0.4748 0.7146; 0.2525 0.2461 0.6900; 0.7139 0.9894 0.6858; 0.3179 0.8593 0.6718; 0.7963 0.3225 0.6682; 0.1254 0.6559 0.6570; 0.6724 0.6920 0.6362; 0.1317 0.1726 0.6241; 0.4967 0.2725 0.6238; 0.9162 0.9529 0.6010; 0.3947 0.6533 0.5915; 0.9863 0.5395 0.5873; 0.4671 0.9945 0.5815; 0.7994 0.3369 0.5678; 0.3267 0.3651 0.5458; 0.7918 0.8594 0.5366; 0.1676 0.9524 0.5342; 0.5802 0.6343 0.5103; 0.0474 0.3427 0.5021; 0.6467 0.2260 0.4988; 0.1303 0.6786 0.4943; 0.4579 0.0219 0.4795; 0.9873 0.0468 0.4571; 0.4500 0.5412 0.4464; 0.8272 0.6390 0.4452; 0.2386 0.3171 0.4219; 0.7087 0.0241 0.4137; 0.3068 0.9094 0.4096; 0.7897 0.3631 0.4049; 0.1192 0.7047 0.3907; 0.6468 0.7311 0.3671; 0.1096 0.2289 0.3583; 0.4933 0.3171 0.3565; 0.9059 0.9996 0.3325; 0.3588 0.7183 0.3232; 0.9702 0.5911 0.3211; 0.4427 0.0448 0.3162; 0.7755 0.3925 0.3007; 0.3114 0.4049 0.2807; 0.7691 0.9026 0.2705; 0.1248 0.0240 0.2641; 0.5582 0.6683 0.2425; 0.0024 0.4252 0.2348; 0.6561 0.2852 0.2314; 0.1303 0.6916 0.2250", "Hf": "0.9982 0.9937 0.6573; 0.4758 0.5396 0.6521; 0.9865 0.4695 0.6521; 0.4587 0.0189 0.6452; 0.6615 0.6709 0.5669; 0.6462 0.1641 0.5650; 0.1379 0.2178 0.5604; 0.1276 0.7060 0.5592; 0.3215 0.3571 0.4784; 0.3084 0.8444 0.4749; 0.7986 0.9016 0.4732; 0.7855 0.3890 0.4689; 0.9795 0.0395 0.3890; 0.9671 0.5310 0.3870; 0.4557 0.5861 0.3822; 0.4466 0.0733 0.3808; 0.6424 0.7254 0.3001; 0.6337 0.2013 0.2972; 0.1201 0.2771 0.2969; 0.1082 0.7447 0.2883"}}, "notes_on_the_results": {"doubts": ["The first empty level of the film lies so near the vacuum's that it may be a state of the vacuum.", "Some of its molecules are on no cation, and can turn at little cost, so its levels and the vacuum's step are those of just one of many nearly tied arrangements."]}, "run_times": ["a crystal's r²SCAN+rVV10 relaxation in VASP, with steps from PET-MAD (12 atoms): 430 s on 8 vCPUs (AMD EPYC).", "a search of the faces with the learned potential PET-MAD, 5 runs (60 to 84 atoms): 342 to 1,511 s each on 16 vCPUs (AMD EPYC, Intel Xeon).", "a film's r²SCAN+rVV10 relaxation in VASP, with steps from PET-MAD, 7 runs (60 to 84 atoms): 754 to 1,177 s each on 16 vCPUs (AMD EPYC, Intel Xeon).", "relaxations with the learned potential PET-MAD, 3 runs (60 to 84 atoms): 57 to 112 s each on 8 vCPUs (AMD EPYC, Intel Xeon).", "a film's single points in VASP, in r²SCAN+rVV10, r²SCAN, PBEsol and the LDA, with Bader's charges by critic2, 2 runs (60 to 84 atoms): 958 to 1,630 s each on 16 vCPUs (AMD EPYC, Intel Xeon).", "a film's one-shot HSE06 single point in VASP, after one in r²SCAN+rVV10 (84 atoms): 1,237 s on 32 vCPUs (AMD EPYC).", "a crystal's single points in VASP, in r²SCAN+rVV10, r²SCAN, PBEsol and the LDA, with Bader's charges by critic2, 2 runs (12 atoms): 207 to 257 s each on 8 vCPUs (AMD EPYC).", "a crystal's one-shot HSE06 single point in VASP, after one in r²SCAN+rVV10, 3 runs (12 atoms): 124 to 188 s each on 8 vCPUs (AMD EPYC).", "a crystal's r²SCAN+rVV10 relaxation in VASP, with steps from PET-MAD (12 atoms): 473 s on 16 vCPUs (AMD EPYC).", "a crystal's single points in VASP, in r²SCAN+rVV10, r²SCAN, PBEsol and the LDA, with Bader's charges by critic2 (12 atoms): 176 s on 16 vCPUs (AMD EPYC).", "a film's one-shot HSE06 single point in VASP, after one in r²SCAN+rVV10 (60 atoms): 1,053 s on 16 vCPUs (AMD EPYC).", "a molecule's r²SCAN+rVV10 relaxation in VASP, and its single points in the other functionals (3 atoms): 457 s on 16 vCPUs (AMD EPYC)."]}